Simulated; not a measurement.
{"formula": "SrThS3", "space_group": "Pnma", "property": "Bader charges", "method": {"name": "r²SCAN+rVV10, with Bader's analysis of the density", "program": "our DFT code", "known_error": "In our tests on over 100 crystals, our DFT code's and VASP's mean charges of an element differed by 0.01 e in the median, and by about 0.3 e at most, in perchlorates, where our DFT code's match a calculation with all the electrons."}, "notes": ["Sites are numbered by element in the order of the structure's list, and are given only where an element's atoms differ by 0.05 e or more.", "A Bader charge is not an oxidation state: in a salt it's usually smaller, and in an alloy it also counts how the atoms share the space.", "Our own script averages the atoms' charges, and gives any maximum of the density on a bond between two like atoms of a non-metal or metalloid to those atoms.", "The values leave out spin–orbit coupling.", "The remaining notes are on the crystal's structure and ground state.", "The gap in r²SCAN+rVV10 is typically 20 to 30% too narrow, by our tests."], "structure": {"cell": {"a": 7.587, "b": 4.199, "c": 15.846}, "sites": [["Sr", "4c", 0.1297, 0.25, 0.2081], ["Th", "4c", 0.2597, 0.25, 0.9551], ["S", "4c", 0.013, 0.25, 0.4037], ["S", "4c", 0.1612, 0.25, 0.7883], ["S", "4c", 0.3706, 0.25, 0.5566]], "relaxed_in": "r²SCAN+rVV10", "starting_structure": "a calculated one from the Alexandria database"}, "values": {"mean_charges_e": {"Sr": 1.54, "Th": 2.36, "S": -1.3}, "charges_of_unlike_sites_e": {"S1": -1.27, "S2": -1.36, "S3": -1.28}, "mean_basin_volumes_Å3": {"Sr": 18.4, "Th": 20.5, "S": 29.1}}, "ground_state": {"method": "r²SCAN+rVV10", "program": "our DFT code", "energy_above_hull_meV_per_atom": 25, "magnetic_order": "none"}, "run_times": {"this_property": ["Our DFT code, r²SCAN+rVV10 single point with Bader charges (20 atoms, 80 k-points): 8 s on 16 vCPUs (AMD EPYC)."]}}